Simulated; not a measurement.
{"formula": "La5RuIn2", "space_group": "Pbam", "property": "relaxed structure and formation energy", "method": {"name": "r²SCAN", "program": "dft", "known_error": "On alloys and other crystals with few anions or none in our tests, it missed measured formation enthalpies by 0.05 eV per atom and volumes by 1.5% on average. Its competing phases and elements may have used any of our builds. Put on one zero, their energies agreed within 0.13 meV per atom in nine of ten, but about one magnetic run in fifty ended in another state."}, "notes": ["A learned potential took the relaxation's first steps, and DFT finished it. No distortion of lower symmetry was looked for, except any that an order of spins or orbitals brings, so the crystal may be unstable against one.", "The hull is built from a list of measured and predicted phases of these elements, in the same method. Most of those were relaxed by a learned potential and then loosely by DFT, which in a few left the potential's cell as it was.", "In our tests the cohesive energies of 22 transition metals missed by 0.4 eV per atom on average, and a compound carries its elements' errors in proportion.", "The states at the Fermi level are averaged over about 0.1 eV.", "A label such as La1 counts that element's sites, in the structure's order.", "The formation energy is relative to double hcp La, hcp Ru and tetragonal In."], "structure": {"cell": {"a": 8.254, "b": 12.639, "c": 4.919}, "sites": [["La", "2a", 0, 0, 0], ["La", "4g", 0.1324, 0.3044, 0], ["La", "4h", 0.185, 0.5698, 0.5], ["Ru", "2c", 0, 0.5, 0], ["In", "4h", 0.0764, 0.8315, 0.5]], "relaxed_in": "r²SCAN", "before_relaxation": {"source": "a calculated one from the Alexandria database", "space_group": "Pbam", "cell": {"a": 8.253, "b": 12.592, "c": 4.915}, "sites": [["La", "2a", 0, 0, 0], ["La", "4g", 0.1334, 0.3016, 0], ["La", "4h", 0.1846, 0.5687, 0.5], ["Ru", "2c", 0, 0.5, 0], ["In", "4h", 0.0775, 0.832, 0.5]]}}, "values": {"formation_energy_eV_per_atom": -0.483, "energy_above_hull_meV_per_atom": 22, "cohesive_energy_eV_per_atom": 4.33, "band_gap_eV": 0.0, "states_at_fermi_level_per_eV_per_atom": 0.91, "unenhanced_sommerfeld_coefficient_mJ_per_K2_per_mol_of_atoms": 2.15, "density_g_per_cm3": 6.64, "volume_Å3_per_atom": 32.07, "magnetic_order": "none", "dimensions_of_bonding": 3, "is_polar": false, "nearest_neighbours_Å": {"La–Ru": 2.7, "La–In": 3.31}, "neighbours": {"La1": "4 In at 3.31 Å and 8 La (4 at 3.69, 2 at 3.91 and 2 at 4.00 Å)", "La2": "1 Ru at 2.70 Å, 4 In at 3.46 Å and 4 La (1 at 3.91, 2 at 3.93 and 1 at 4.00 Å)", "La3": "2 Ru at 3.03 Å (109° apart), 3 In (1 at 3.43, 1 at 3.46 and 1 at 3.60 Å) and 5 La (1 at 3.53, 2 at 3.69 and 2 at 3.93 Å)", "Ru": "6 La (2 at 2.70 and 4 at 3.03 Å) [octahedron, uneven bonds, angles 71 to 109°]", "In": "9 La at 3.31 to 3.60 Å"}, "lowest_mixture_of_other_formulas": [{"formula": "La8RuIn3", "space_group": "P6_3mc", "share_of_atoms": 0.5, "formation_energy_eV_per_atom": -0.482, "structure_is_by_analogy": true}, {"formula": "La3RuIn", "space_group": "P6_3/mmc", "share_of_atoms": 0.417, "formation_energy_eV_per_atom": -0.502, "structure_is_from": "OQMD"}, {"formula": "LaIn", "space_group": "I4/mmm", "share_of_atoms": 0.083, "formation_energy_eV_per_atom": -0.66, "structure_is_from": "our own calculations"}], "energy_above_that_mixture_meV_per_atom": 22}, "notes_on_the_results": {"notes": ["Another structure of this formula, one built by analogy with a form of La₅RuBi₂, in space group Pnma, lies 4 meV per atom below the crystal, which counts as a tie, and has nearly the same volume.", "No lower state came from starting with parallel or opposed spins."]}, "run_times": {"relaxation_and_ground_state": ["The learned potential PET-MAD, first guess at the structure, which DFT may not use (16 atoms): 12 s on 4 vCPUs (AMD EPYC).", "r²SCAN single point, 2 runs (16 atoms): 25 s (60 k-points, light settings) and 89 s (24 k-points, spin-polarised) on 4 vCPUs (AMD EPYC).", "r²SCAN single point, 12 runs (16 atoms): from 16 s to 30 s (both of those: 60 k-points, spin-polarised, light settings) on 16 vCPUs (AMD EPYC), summing to 4.2 min.", "r²SCAN relaxation (16 atoms, 96 k-points, 6 steps): 26 s on 16 vCPUs (AMD EPYC).", "r²SCAN single point with band energies (16 atoms, 96 k-points, bands at 102 k-points): 43 s on 16 vCPUs (AMD EPYC).", "Together these used 94 vCPU-minutes."]}}